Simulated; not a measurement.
{"formula": "Sc2IrIn", "space_group": "P4/mmm", "property": "orbital make-up of the electronic states", "method": {"name": "r²SCAN, with Löwdin's projections of the states", "program": "our DFT code", "known_error": "In our tests on 61 crystals, our DFT code and VASP agreed within 0.05 eV on a centre and 1 point on a share nine times in ten, but another choice of orbitals often changes a share by 10 to 60% of itself, and typically moves a centre by 0.1 eV, or by 0.3 for an early metal's d and 0.7 for a metal's p."}, "notes": ["Our DFT code projects the states on free atoms' orbitals, made orthogonal by Löwdin's method, and our own script averages over energy, so counts and shares are approximate.", "A shell's centre is the mean energy of the middle 80% of its filled states, over all its element's atoms, and its marks are the means around their 10% and 90% points. Its count includes its share of the bonds, so a formally empty shell has one too.", "Energies are from the Fermi level, and states are counted down to −12 eV, or −17 for Sc 3d, In 5s and In 5p. A shell may have gaps between its marks, so its centre is a mean and needn't be a level. Weight in a distant band can pull a mark far out, and the centre too.", "Densities of states are of both spins, and are converged to about 5%, except beside narrow peaks and in dips. Those at the Fermi level are averaged over about 0.1 eV, so beside a steep edge they take in its tail.", "The rest of the states lies in shells that aren't named, such as most elements' outer s, or in no orbital, as between the atoms. Most metals' empty p shells aren't projected on, so their neighbours' counts and shares take in part of that weight.", "The d shell of Sc is wide enough to take in part of the neighbours' states, so its weight in the filled states and at the Fermi level can be too high.", "These states are calculated without spin–orbit coupling, which would split In 5p and Ir 5d."], "values": {"filled_shells": {"Sc 3d": {"electrons_per_atom": 1.8, "centre_eV": -2.64, "lower_mark_eV": -5.0, "upper_mark_eV": -0.5}, "Ir 5d": {"electrons_per_atom": 8.1, "centre_eV": -3.48, "lower_mark_eV": -4.6, "upper_mark_eV": -2.2}, "In 5s": {"electrons_per_atom": 1.2, "centre_eV": -5.96, "lower_mark_eV": -8.4, "upper_mark_eV": -2.6}, "In 5p": {"electrons_per_atom": 2.5, "centre_eV": -2.7, "lower_mark_eV": -6.5, "upper_mark_eV": -0.8}}, "states_at_the_fermi_level_per_eV_per_atom": 0.51, "mean_states_per_eV_per_atom_in_ranges_from_the_fermi_level": {"−1.5 to 0 eV": 0.41, "−0.3 to 0 eV": 0.32, "0 to 0.3 eV": 0.88, "0 to 1.5 eV": 1.0}, "shares_at_the_fermi_level_percent": {"Sc 3d": 64, "In 5p": 14, "Ir 5d": 10, "In 5s": 2, "the rest": 10}, "states_at_the_fermi_level_per_eV_per_atom_of_its_element": {"Sc 3d": 0.65, "Ir 5d": 0.21, "In 5s": 0.039, "In 5p": 0.28}}, "structure": {"cell": {"a": 3.142, "c": 7.928}, "sites": [["Sc", "2g", 0, 0, 0.2107], ["Ir", "1c", 0.5, 0.5, 0], ["In", "1d", 0.5, 0.5, 0.5]], "relaxed_in": "r²SCAN", "starting_structure": "a calculated one, made by putting other elements into a structure from the Materials Project or the Crystallography Open Database and relaxing it with the learned potential PET-OMat"}, "ground_state": {"method": "r²SCAN", "program": "our DFT code", "energy_above_hull_meV_per_atom": 9, "magnetic_order": "none"}, "notes_on_the_results": {"notes": ["Within 1.5 eV of the Fermi level the density of states, per eV and atom and averaged over about 0.1 eV, is highest (1.34) at +1.40 eV. Within 1.5 eV of the Fermi level it is lowest (0.18) at −0.30 eV."]}, "run_times": {"this_property": ["Our DFT code, r²SCAN single point with density of states (4 atoms, 605 k-points, 3,969-point k-mesh for the density of states): 19 s on 4 vCPUs (AMD EPYC)."]}}